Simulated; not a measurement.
{"formula": "GeRuSe", "space_group": "Pmn2_1", "property": "Mössbauer parameters", "of": {"nucleus": "99Ru"}, "method": {"name": "r²SCAN", "program": "dft", "known_error": "In our tests its isomer shifts missed 11 measured ones by 0.06 mm/s on average, of a range of 1.9."}, "notes": ["The parameters are for atoms at rest. Velocities are for the γ ray of 89.4 keV. The coupling is eQVzz, for the excited level's tabulated quadrupole moment Q of +231 mb (Stone, IAEA, INDC(NDS)-0833, 2021).", "The isomer shift is against Ru metal, from the density at the nucleus by a straight line that is fitted to the measured shifts of 11 sites. Four of those are complex ions, which we calculated in salts of our own choice. We haven't compared this nucleus's calculated couplings with measured ones.", "Where the asymmetry is near 1, the signs and Vzz's axis say little."], "structure": {"cell": {"a": 3.025, "b": 5.504, "c": 6.245}, "sites": [["Ge", "2a", 0, 0.0681, 0], ["Ru", "2a", 0, 0.2595, 0.348], ["Se", "2a", 0, 0.4218, 0.728]], "relaxed_in": "r²SCAN", "starting_structure": "a calculated one from the Alexandria database"}, "values": {"sites": {"Ru": {"isomer_shift_mm_per_s": -0.47, "quadrupole_coupling_mm_per_s": 1.1, "Vzz_1e21_V_per_m2": 14.2, "asymmetry": 0.9, "Vzz_axis": "along a"}}}, "ground_state": {"method": "r²SCAN", "program": "dft", "energy_above_hull_meV_per_atom": 34, "magnetic_order": "none"}, "notes_on_the_results": {"notes": ["By Löwdin's projections, Ru's d orbitals hold 7.41 electrons, and dxy + dx²−y² − (dxz + dyz)/2 − dz² is +0.26, with z along the axis of Vzz. These counts move charge from anions to cations, so they compare only between sites with like neighbours, and to about 0.03 electron. A positive imbalance makes Vzz more positive, but uneven p orbitals, which aren't counted, often outweigh it.", "The remaining notes are on the crystal's structure and ground state.", "At its size, the gap in r²SCAN is typically 20 to 40% too narrow, by our tests, and can be under half the real one."]}, "run_times": {"this_property": ["r²SCAN single point with electric field gradients (6 atoms, 360 k-points): 14 s on 4 vCPUs (AMD EPYC).", "r²SCAN single point (6 atoms, 360 k-points): 21 s on 4 vCPUs (AMD EPYC).", "Together these used 2.3 vCPU-minutes."]}}